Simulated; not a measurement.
{"formula": "Ti6FeCo", "space_group": "Amm2", "property": "magnetic moments under pressure", "method": {"name": "r²SCAN, from cells of slightly less and more volume with the shape and atoms relaxed, at 0 K", "program": "dft", "known_error": "In our tests of r²SCAN on three strongly magnetic metals, the net moment's fall with pressure was within 12% of the measured one in two of them, but three times too small in YFe₂, and in 29 crystals whose d ln m/d ln V was 1 or more, another meta-GGA found no magnetic order in half, and typically differed by a factor of two in the rest."}, "notes": ["The remaining notes are on the crystal's structure and ground state.", "r²SCAN puts the magnetic metals Cr, Fe and Co too low in energy beside many of their compounds, so one that has been made can seem unstable, most of all where that element is among its competing phases.", "r²SCAN can give a metal moments that are too large, or that the real one lacks, and can choose the wrong order."], "structure": {"cell": {"a": 8.228, "b": 2.974, "c": 10.159}, "sites": [["Ti", "2a", 0, 0, 0], ["Ti", "2b", 0.5, 0, 0.1336], ["Ti", "4c", 0.1927, 0, 0.6992], ["Ti", "4c", 0.3069, 0, 0.4336], ["Fe", "2a", 0, 0, 0.3042], ["Co", "2b", 0.5, 0, 0.8318]], "relaxed_in": "r²SCAN", "starting_structure": "a calculated one from the Open Quantum Materials Database"}, "values": {"log_moment_slope_with_log_volume": 6.42, "hydrostatic_bulk_modulus_GPa": 113}, "ground_state": {"method": "r²SCAN", "program": "dft", "energy_above_hull_meV_per_atom": 90, "magnetic_order": "antiferromagnetic"}, "notes_on_the_results": {"notes": ["With 2% less and more volume (steps of 0.02 in ln V), and the shape and atoms relaxed, in the same magnetic order, the pressure changes by +2.30 and −2.22 GPa, which is a bulk modulus of 113 GPa. Each 1% of volume changes a by 0.21%, b by 0.45% and c by 0.34%.", "The integral of the spin density's size, which is 0.56 μB per atom, changes by −14.00% when squeezed and by +11.68% when stretched, so d ln m/d ln V is 6.42."]}, "run_times": {"this_property": ["r²SCAN relaxation in a fixed cell, 8 runs (16 atoms, 360 k-points, spin-polarised): from 38 s (2 steps) to 3.0 min (5 steps) on 16 vCPUs, summing to 12 min."]}}